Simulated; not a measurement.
{"formula": "GeTeSe", "space_group": "C2/m", "property": "phonon spectrum", "method": {"name": "harmonic phonons by finite displacements in r²SCAN+rVV10", "program": "The DFT code for the forces and phonopy 4.13 for the interpolation, with our own scripts for the force constants and sums", "known_error": "In our tests on crystals that r²SCAN makes metals without moments, the entropy at 298 K was typically 2% from the measured one and at worst 13% too low (13 crystals), the highest optical frequency at Γ, without any longitudinal shift, typically 4% and at worst 14% (14), and the zone's boundary wasn't tested."}, "notes": ["The force constants are from frozen waves at 6 distinct wavevectors, on a superlattice that is at least 7 Å across. The softest waves were calculated again with more k-points.", "The electrons are smeared by 0.15 eV, which weakens any anomaly that comes from the Fermi surface.", "The sums over the modes are given whether or not the crystal survives to each temperature, and leave out anharmonicity, thermal expansion and the electrons' part.", "The k-points can move a metal's low modes far: in our tests a denser mesh raised one by half in one metal, and made a large imaginary one real in another.", "An instability that the Fermi surface causes between the calculated wavevectors could be missed, as could a weak one to a uniform strain.", "The Debye temperature is that of a Debye spectrum with the same mean frequency, and can lie far from the usual one, which rests on the sound waves.", "A negative frequency is an imaginary one.", "Wavevectors q are in the reciprocal axes of the conventional cell.", "The values leave out spin–orbit coupling."], "caution": "Some of these results are doubtful; see the notes after them.", "values": {"has_imaginary_modes": false, "highest_frequency_cm-1": 293, "optical_frequencies_at_gamma_cm-1": [27, 42, 48, 49, 79, 86, 93, 133, 140, 188, 214, 216, 221, 276, 291], "frequencies_at_zone_boundary_cm-1": {"q = (1, 0, 1/2)": [12, 24, 39, 40, 42, 48, 49, 77, 85, 103, 124, 152, 190, 213, 217, 220, 278, 290], "q = (1, 0, 0)": [14, 18, 23, 36, 40, 44, 45, 69, 82, 97, 125, 133, 190, 215, 216, 220, 280, 286], "q = (0, 0, 1/2)": [14, 24, 29, 38, 45, 47, 48, 77, 86, 97, 127, 151, 189, 215, 215, 221, 277, 293], "q = (1/2, 1/2, 0)": [39, 52, 58, 68, 71, 85, 97, 99, 115, 119, 138, 147, 192, 227, 234, 244, 246, 247], "q = (1/2, 1/2, 1/2)": [44, 56, 57, 65, 73, 96, 104, 105, 116, 120, 127, 156, 192, 226, 232, 244, 246, 248]}, "dispersion_cm-1": {"(ζ, 0, 0)": {"ζ = 0": [0, 0, 0, 27, 42, 48, 49, 79, 86, 93, 133, 140, 188, 214, 216, 221, 276, 291], "ζ = 1/4*": [-3, 5, 17, 27, 41, 47, 50, 78, 86, 93, 132, 139, 189, 215, 216, 221, 277, 290], "ζ = 1/2*": [-2, 11, 26, 31, 38, 45, 50, 75, 84, 94, 130, 136, 189, 215, 216, 220, 278, 289], "ζ = 3/4*": [8, 19, 22, 36, 41, 42, 47, 71, 83, 96, 127, 134, 190, 215, 216, 220, 280, 287], "ζ = 1": [14, 18, 23, 36, 40, 44, 45, 69, 82, 97, 125, 133, 190, 215, 216, 220, 280, 286]}, "(0, ζ, 0)": {"ζ = 0": [0, 0, 0, 27, 42, 48, 49, 79, 86, 93, 133, 140, 188, 214, 216, 221, 276, 291], "ζ = 1/4*": [3, 26, 53, 67, 68, 79, 83, 84, 103, 104, 131, 134, 190, 227, 229, 232, 255, 270], "ζ = 1/2*": [39, 52, 59, 66, 72, 85, 97, 99, 115, 119, 138, 147, 192, 227, 234, 245, 246, 247], "ζ = 3/4*": [26, 43, 51, 68, 69, 71, 79, 85, 99, 100, 128, 128, 191, 227, 230, 232, 257, 267], "ζ = 1": [14, 18, 23, 36, 40, 44, 45, 69, 82, 97, 125, 133, 190, 215, 216, 220, 280, 286]}, "(0, 0, ζ)": {"ζ = 0": [0, 0, 0, 27, 42, 48, 49, 79, 86, 93, 133, 140, 188, 214, 216, 221, 276, 291], "ζ = 1/8*": [-6, 7, 15, 27, 42, 48, 49, 77, 88, 95, 131, 143, 188, 215, 216, 221, 276, 291], "ζ = 1/4*": [7, 12, 26, 30, 42, 48, 48, 75, 88, 97, 128, 147, 188, 215, 216, 221, 277, 292], "ζ = 3/8*": [14, 21, 25, 39, 44, 46, 48, 76, 87, 97, 127, 150, 189, 215, 216, 221, 277, 292], "ζ = 1/2": [14, 24, 29, 38, 45, 47, 48, 77, 86, 97, 127, 151, 189, 215, 215, 221, 277, 293]}}, "density_of_states": {"bin_width_cm-1": 20, "percent_of_modes": [2, 8, 13, 13, 13, 7, 7, 4, 0, 6, 3, 12, 7, 4, 2]}, "mean_frequency_cm-1": 131, "mean_frequency_by_element_cm-1": {"Ge": 178, "Te": 90, "Se": 124}, "debye_temperature_of_the_mean_frequency_K": 251, "widest_gap_cm-1": 32, "branch_groups": [{"branches": 12, "range_cm-1": [0, 156], "kinetic_energy_percent": {"Te": 45, "Se": 38, "Ge": 17}}, {"branches": 1, "range_cm-1": [188, 192], "kinetic_energy_percent": {"Ge": 76, "Te": 24}}, {"branches": 5, "range_cm-1": [213, 293], "kinetic_energy_percent": {"Ge": 64, "Se": 29}}], "zero_point_energy_meV_per_atom": 24.3, "vibrational_free_energy_meV_per_atom": {"50 K": 23, "100 K": 15, "200 K": -12, "298 K": -51, "600 K": -214, "1000 K": -490}, "vibrational_entropy_J_per_K_mol_atoms": {"50 K": 8.6, "100 K": 18.9, "200 K": 33.3, "298 K": 42.6, "600 K": 59.6, "1000 K": 72.3}, "isochoric_heat_capacity_J_per_K_mol_atoms": {"50 K": 11.4, "100 K": 18.2, "200 K": 22.7, "298 K": 23.9, "600 K": 24.7, "1000 K": 24.8}, "isochoric_specific_heat_at_298_K_J_per_g_K": 0.256, "mean_on_site_force_constant_N_per_m": {"Ge": 164, "Te": 84, "Se": 97}, "rms_displacement_along_one_axis_at_298_K_Å": null, "rms_displacement_along_one_axis_at_0_K_Å": null, "rms_displacement_by_axis_at_298_K_Å": null}, "structure": {"cell": {"a": 14.567, "b": 3.702, "c": 6.465, "beta": 93.72}, "sites": [["Ge", "4i", 0.1024, 0, 0.1345], ["Te", "4i", 0.0636, 0, 0.7324], ["Se", "4i", 0.3047, 0, 0.737]], "relaxed_in": "r²SCAN+rVV10", "starting_structure": "a calculated one from the Alexandria database"}, "ground_state": {"method": "r²SCAN+rVV10", "program": "dft", "energy_above_hull_meV_per_atom": 59, "magnetic_order": "none"}, "notes_on_the_results": {"notes": ["No mode is imaginary at the wavevectors that were calculated. Between them the interpolation dips to 16i cm⁻¹ in a few modes, which is probably its own error. Calculated directly at q = (1/6, 1/6, −1/6), where it gave 13i, the lowest mode is 19 cm⁻¹.", "The zone's boundary is listed only where a wave doubles the cell. The softest mode there has 73% of its kinetic energy on Te, 15% on Ge and 13% on Se, and moves the atoms mostly along b. Te moves furthest.", "The displacements are unsettled and may be far off, and the sums at 50 to 200 K are less sure than the rest, since they rest on the longest waves, which the interpolation makes too soft.", "The dispersion's lines are in the reciprocal axes of the conventional cell, and run from Γ up to the wave that doubles the primitive cell. A point with * is interpolated, which is least sure for the lowest branches, and can make a real mode imaginary. On a superlattice under 10 Å across, a low mode with * can be off by half or more, as one was in our test of HfVGe. Here the interpolation may well make the lowest modes too soft."]}, "run_times": {"this_property": ["r²SCAN+rVV10 single point, 78 runs: from 17 s (6 atoms, 560 k-points) to 2.7 min (36 atoms, 100 k-points) on 16 vCPUs (AMD EPYC), summing to 73 min.", "phonopy, phonon spectrum and thermal properties from given force constants (6 atoms): 2 s on 4 vCPUs (AMD EPYC).", "phonopy, phonon density of states from given force constants (6 atoms): 1 s on 4 vCPUs (AMD EPYC).", "phonopy, phonon dispersion from given force constants (6 atoms): 1 s on 4 vCPUs (AMD EPYC).", "Together these used 19 vCPU-hours."]}}